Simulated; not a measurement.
{"formula": "SmTl", "space_group": "P4/mmm", "property": "phonon-limited electrical resistivity", "method": {"name": "An attempt at harmonic phonons and their coupling to the electrons by linear response in r²SCAN, without spin–orbit coupling, and then at the Boltzmann equation, whose result our own script scales to the converged plasma energy", "program": "our DFT code", "known_error": "In our tests it gave 0.35 to 1.6 times the measured resistivities of 37 compounds, and typically 0.85 times, but no crystal in those tests has 4f moments."}, "notes": ["The 4f moments of Sm, which would scatter the carriers too, are left out. Spin–orbit coupling is left out, which may matter with Tl.", "The remaining notes are on the crystal's structure and ground state.", "Sm is calculated as trivalent, with its 4f electrons held in the core, so their moment and levels are left out. Its PAW file is pslibrary's, regenerated with an added f projector that was set by agreement with VASP.", "The ground state's values with spin–orbit coupling are our DFT code's without it, plus the changes that VASP finds in r²SCAN, since our DFT code can't add it with our PAW files that hold 4f electrons in the core."], "caution": "Some of these results are doubtful; see the notes after them.", "values": {"resistivity_300K_microohm_cm": null}, "structure": {"cell": {"a": 3.592, "c": 4.356}, "sites": [["Sm", "1a", 0, 0, 0], ["Tl", "1d", 0.5, 0.5, 0.5]], "relaxed_in": "r²SCAN", "starting_structure": "a measured one from the Crystallography Open Database"}, "ground_state": {"method": "r²SCAN", "program": "our DFT code", "energy_above_hull_meV_per_atom": 0, "magnetic_order_without_4f_moments": "antiferromagnetic", "kind_of_order_is_decided_in_this_method": false}, "notes_on_the_results": {"notes": ["No value is given. The ground state has moments, which a run in PBEsol didn't keep, and this calculation is of the crystal without them.", "The run's numbers follow all the same. They may be far off.", "Our DFT code relaxed the crystal again in r²SCAN, where its volume is 0.1% smaller. Linear response gave its harmonic phonons and their coupling to the electrons, on a mesh that stands for a supercell 13 Å wide. The electrons' smearing of 0.4 eV, with which the phonons were calculated, can hide a weak charge-density wave. For the sums over the Fermi surface, the phonons and their coupling were interpolated onto a much denser mesh.", "By the Boltzmann equation, phonons give a perfect crystal 28.8 μΩ cm at 300 K, as the inverse of its mean conductivity. It is 27.6 in the plane of a and b, and 31.7 along c.", "Carriers, in r²SCAN: a plasma energy of 3.98 eV, 0.55 states per eV per atom at the Fermi level, and a root mean square speed of 0.56 × 10⁶ m/s. The plasma energy is a root mean square over directions. It is 4.08 in the plane of a and b, and 3.76 along c. The density of states is averaged over much less than 0.1 eV, and a mean over that range differs from it.", "Scattering: λ = 0.31, and λ_tr = 0.40 with each collision counted by how much it turns the current. Half of λ_tr comes from phonons under 7.7 meV. The lifetime, by Drude's formula, is 10.7 fs.", "In μΩ cm, the resistivity is 1207 λ_tr over the square of the plasma energy in eV, times 0.99 for how fully 300 K excites the phonons, and times 0.95 for the rest: the current favours the states that scatter least, and the bands change within kT of the Fermi level. With only the temperature and the phonons' excitation changed, as in Ziman's formula, it rises by 0.340% per K at 300 K, and falls to 6.43 μΩ cm at 77 K, where that formula errs high. Half of the resistivity at 77 K comes from phonons under 7.3 meV.", "The mean free path, weighted by the current, is 9.62 nm. A square wire 8 nm wide along a, the best of three directions at right angles, would have 50.8 μΩ cm, if its walls scatter every electron diffusely. Wires in other directions may differ: in our two tests on cubic metals, they gave up to 7% more in NiAl, and about twice as much in ReO₃.", "By Drude's formula, the resistivity is scaled from the plasma energy on the Fermi surface's mesh to the converged one. The mean free path isn't scaled, and its change with the mesh isn't given. With an eighth of the points on the mesh for the Fermi surface, the resistivity comes out within 1%, and the wire's differs by under 1%. The full mesh's density of states is within 3% of the converged one. The phonons' own mesh wasn't refined.", "The remaining notes are on the crystal's structure and ground state.", "The magnetic order is undecided, since the lowest states are too close to rank with confidence. DFT often gives a metal weak moments, outside its 4f shells, that the real one lacks, so this one's may not be real. In the real crystal, ordered 4f spins can induce such weak moments, and set their order."]}, "run_times": {"this_property": ["Our DFT code, r²SCAN single point (2 atoms, 150 k-points): 5 s on 4 vCPUs (Intel Xeon).", "Our DFT code, r²SCAN relaxation, 2 runs (2 atoms): 15 s (1,568 k-points, 5 steps) and 21 s (3,564 k-points, 4 steps) on 4 vCPUs (Intel Xeon).", "Our DFT code, r²SCAN DFPT electron–phonon coupling with its ground state, Boltzmann resistivity and Eliashberg equations (2 atoms, 864 k-points, 32-point q-mesh, 16,384-point fine k- and q-mesh): 4.8 min on 16 vCPUs (Intel Xeon).", "Together these used 79 vCPU-minutes."]}}